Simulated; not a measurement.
{"formula": "SrTiO3", "space_group": "Pm-3m", "property": "barrier to an ion's migration", "of": {"ion": "Sr", "charge": 2, "mechanism": "interstitial", "path": "the easiest that leads in all three directions"}, "method": {"name": "r²SCAN in a supercell, on paths from nudged elastic bands in the learned potential PET-MAD", "program": "The DFT code, with UPET 0.3.1 and ASE 3.30 for the paths", "known_error": "For insulators' own interstitials we have compared only four barriers with measurements, and plain r²SCAN was 0.2 to 0.4 eV too low for F in three fluorites, and 0.06 for Ag in AgBr; the highest of those barriers is about 1.0 eV."}, "notes": ["The barrier is the least energy, above the lowest form of one isolated interstitial, at which the hops that were found join into one network in three directions. The energy to make the interstitial, its binding to other defects, and zero-point motion are left out.", "The supercell has 80 atoms and repeats every 11.1 Å, with the crystal's lattice held. The interstitial is made by adding Sr²⁺, against a uniform background charge, so no polaron goes with it.", "The potential's own values, the hops' lengths and the size corrections come from structures that the learned potential PET-MAD relaxed and DFT didn't. The potential was trained on r²SCAN, and has no notion of charge.", "Each energy has its own size correction, for the strain between the defect and its periodic copies, which the potential finds in a cell of 320 atoms.", "Fixed settings of the search for hops, unless a run says otherwise: BFGS relaxes the defect's forms to 0.015 eV/Å or for 150 steps, whichever comes first. A band starts with 5 to 9 images between its ends, and has springs of 1 eV/Å² and the improved tangent. FIRE moves it to 0.3 eV/Å or for 25 steps, and then, with its top image climbing and looser limits for the others, to 0.04 eV/Å or for 80 steps. A band that passes a resting place is split there. A top image that hasn't settled is then moved on its own, by BFGS. A hop is given up if its ends relax to other places, if over 0.12 eV/Å is left on its top image, or if an atom jumps over 2.2 Å between images. In a larger cell BFGS relaxes each form and saddle to 0.01 eV/Å or for 110 steps, with a saddle kept from moving along its band. Any band still running 120 minutes into the search is stopped, and so is any relaxation at 180 minutes.", "Fixed settings of DFT's correction of a hop: it takes up to 10 quasi-Newton steps, which start from the potential's force constants and move no atom over 0.2 Å. They end once the next is predicted to change the energy by under 0.02 eV, or 0.06 after the last that is allowed, and that change is added. A saddle whose first forces reach 0.15 eV/Å (rms) is also tested by a step off it.", "The remaining notes are on the crystal's structure and ground state.", "The gap in r²SCAN is typically 20 to 30% too narrow, by our tests."], "caution": "Some of these results are doubtful; see the notes after them.", "structure": {"cell": {"a": 3.907}, "sites": [["Sr", "1a", 0, 0, 0], ["Ti", "1b", 0.5, 0.5, 0.5], ["O", "3c", 0, 0.5, 0.5]], "relaxed_in": "r²SCAN", "starting_structure": "a measured one from the Crystallography Open Database"}, "values": {"barrier_in_all_three_directions_eV": 1.75, "hops_calculated_in_DFT": [{"between": "two like forms of the interstitial", "only_turns_in_place": true, "atoms_move_by_Å": [1.74, 1.71], "saddle_above_the_lowest_form_eV": 1.75}], "neighbours_of_the_ion_that_moves_farthest": {"at_the_limiting_saddle": "3 O at 2.08 to 2.40 Å, 4 more O at 2.48 to 2.74 Å and 2 Ti at 2.79 Å", "nearest_other_atom_there": "Sr at 2.43 Å", "nearest_O_there_had_they_not_moved": "1.56 to 2.41 Å"}, "size_correction_in_the_barrier_eV": 0.04, "by_the_learned_potential_alone": {"barrier_in_all_three_directions_eV": 1.69, "energies_along_the_limiting_hop_without_size_correction_eV": [0.0, 0.45, 1.23, 1.65, 1.16, 0.43, 0.01], "limiting_hop_bows_by_Å": 0.3}}, "ground_state": {"method": "r²SCAN", "program": "dft", "energy_above_hull_meV_per_atom": 0, "magnetic_order": "none"}, "notes_on_the_results": {"notes": ["In PET-MAD the perfect supercell is slightly unstable: relaxed from small random shifts, its atoms end up to 0.14 Å from their sites, and its energy falls by 1.0 meV per atom, or 0.08 eV in all. The hops are those of the distorted supercell, with one of each kind standing for the rest.", "As the potential relaxes it, without DFT, the interstitial is a pair of Sr atoms 2.44 Å apart, in place of one on a site of Sr.", "The path also needs 1 other kind of hop, with a lower saddle, which this calculation left to the potential.", "On the potential's interstitial and saddle, r²SCAN found forces of 0.10 eV/Å (rms). Relaxing them in r²SCAN moved atoms by up to 0.05 Å. That took 3 steps for the interstitial and 1 step for the saddle.", "The easiest path, which crosses the crystal along ⟨100⟩, or along a like direction in a separate row, takes 1.27 eV, by a calculation that rests partly on structures which only the potential relaxed.", "In the supercell the potential has 1.37 eV for the saddle that limits its own easiest path, and on the same structures, with no atom moved, a second potential, PET-OMat, has 1.27 eV.", "The search follows a limited number of forms and hops, and can miss a lower path. Of 3 candidate hops, 2 were followed to a saddle."]}, "run_times": {"this_property": ["The learned potential PET-MAD, relaxations and nudged elastic bands for an interstitial's hops (81 atoms, at least 2 paths, minima and saddles relaxed again with 321 atoms): 11 min on 16 vCPUs (AMD EPYC).", "The learned potential PET-MAD, finite-difference Hessian to precondition DFT's steps, 2 runs (81 atoms): 86 to 87 s each on 4 vCPUs (AMD EPYC).", "r²SCAN single point, 6 runs (81 atoms, 1 k-point, charged cell): 31 to 94 s each on 4 vCPUs, summing to 6.4 min.", "Together these used 3.5 vCPU-hours."]}}